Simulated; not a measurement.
{"material": "amorphous Ta₅₂Ga₂₆Ti₂₂ oxide", "nominal_atomic_percent": {"Ga": 8.31, "O": 68.05, "Ta": 16.61, "Ti": 7.03}, "how_its_cells_were_made": "The learned potential PET-MAD-S 1.6 cooled 6 melts of about 98 atoms (starting temperature 3800 to 4300 K) at 85 to 94 K/ps, with its pressure corrected to DFT's, to 45% of their starting temperature, and then to 300 K in a few ps. VASP, in r²SCAN+rVV10 without spin, then relaxed each glass's atoms and volume at 0 K. Springs kept the hot anions from pairing. So fast a quench leaves more disorder than a real glass has, and the composition may really crystallise or unmix.", "cell": "Number 4 of 6. One cell's values scatter about the glass's.", "atoms_in_the_cell": {"Ga": 8, "O": 66, "Ta": 16, "Ti": 7}, "structure": {"method": "A learned potential's quench, last relaxed in r²SCAN+rVV10 by our DFT code.", "cubic_cell_side_angstrom": 10.611, "positions_angstrom": {"Ga": [[7.12, 6.72, 6.52], [8.4, 7.54, 2.36], [2.05, 0.47, 2.71], [5.47, 1.05, 8.87], [4.78, 9.11, 7.09], [4.43, 6.56, 4.95], [6.59, 9.79, 3.66], [2.65, 0.95, 5.68]], "O": [[2.84, 4.37, 2.91], [8.46, 4.5, 10.09], [5.48, 4.52, 2.46], [8.33, 3.83, 7.47], [7.98, 1.64, 5.86], [5.35, 10.57, 10.44], [1.8, 1.58, 7.25], [5.95, 10.52, 7.51], [4.4, 8.15, 8.73], [0.8, 1.17, 1.62], [4.94, 6.89, 3.18], [10.59, 9.08, 0.01], [9.76, 8.31, 3.3], [8.77, 7.57, 6.43], [0.46, 5.83, 4.25], [6.96, 8.56, 2.47], [7.25, 9.71, 5.32], [9.84, 0.05, 5.79], [4.39, 7.88, 1.1], [3.19, 10.54, 9.33], [7.14, 6.48, 8.33], [4.32, 4.77, 5.16], [7.79, 2.98, 1.75], [2.9, 7.44, 4.32], [3.66, 1.71, 2.83], [10.42, 2.75, 6.28], [1.93, 7.02, 7.58], [2.36, 8.04, 10.18], [7.04, 5.27, 5.38], [6.83, 2.18, 9.34], [9.81, 7.02, 9.05], [9.22, 7.05, 0.78], [0.63, 8.19, 5.62], [5.77, 3.29, 6.87], [1.34, 5.89, 9.97], [1.87, 9.16, 2.97], [5.46, 7.65, 6.08], [8.42, 9.43, 8.4], [4.72, 9.67, 3.91], [0.42, 3.08, 3.73], [3.15, 10.01, 6.67], [8.13, 5.79, 2.83], [1.09, 6.66, 1.96], [0.65, 0.75, 9.57], [9.27, 1.74, 0.1], [6.66, 6.43, 0.51], [10.56, 5.49, 7.04], [9.03, 1.14, 8.22], [2.4, 2.7, 0.16], [1.35, 0.82, 4.42], [4.36, 5.61, 7.7], [4.96, 2.54, 0.6], [3.83, 2.32, 5.4], [4.1, 5.33, 10.61], [0.18, 4.03, 1.26], [2.57, 4.28, 8.59], [4.23, 2.48, 8.59], [0.43, 9.23, 7.97], [8.2, 10.25, 0.53], [0.03, 3.25, 9.09], [9.08, 0.89, 3.16], [2.19, 4.07, 6.18], [3.49, 10.18, 1.52], [8.65, 3.39, 4.36], [6.13, 2.97, 4.22], [6.41, 0.68, 2.42]], "Ta": [[8.5, 2.84, 9.03], [2.91, 6.43, 8.97], [0.78, 3.88, 7.38], [10.46, 7.43, 7.2], [3.94, 3.91, 7.05], [0.55, 2.44, 0.3], [4.3, 3.31, 3.78], [8.21, 10.51, 6.71], [8.17, 6.29, 9.86], [7.4, 4.15, 3.12], [9.87, 1.77, 4.76], [9.46, 10.3, 9.76], [3.76, 8.51, 2.86], [0.78, 7.7, 3.84], [1.0, 4.62, 2.91], [1.72, 10.58, 8.22]], "Ti": [[4.88, 0.91, 1.39], [0.51, 7.27, 0.24], [8.15, 1.13, 1.68], [3.92, 9.08, 10.26], [3.83, 3.49, 10.13], [7.28, 3.5, 5.99], [5.17, 6.1, 1.38]]}}, "density": {"method": "The volume that VASP's r²SCAN+rVV10 gave after the learned potential's quench.", "known_error": "It was 4% from the measured density (root mean square) in 45 oxide glasses and dense films.", "g_per_cm3": 6.73}, "thermal_conductivity": {"method": "Calculated by the harmonic theory of Allen and Feldman, in r²SCAN+rVV10 without spin, by our plane-wave PAW DFT code. That relaxed the cell's atoms again at its volume, to 0.003 eV/Å, and found its force constants by perturbation theory, at 500 eV and Γ. They were interpolated to 4×4×4 wavevectors, with the long-ranged forces of the Born charges. A mode's diffusivity sums its couplings to the others by the heat flux, and we gave that sum's delta function a Gaussian's standard deviation of 1.2 meV, which is four spacings of the lower half of the modes. The modes have Bose–Einstein statistics, and the structure is frozen at every temperature. Anharmonicity, the long free paths of sound waves, any electrons' heat and a film's interfaces are left out.", "known_error": "It usually reads low, and it failed its check on films. For about 55 bulk oxide glasses at room temperature, it gave a median 0.8 of the measured value, and 0.65 to 1.1 for eight in ten. About a quarter of those were measured as diffusivities, which we multiplied by our own heat capacities. For 19 oxide and nitride films the median was 0.8 too, but that range was 0.5 to 1.6, and it predicted the changes between one laboratory's films no better than assuming none. In–Zn and In–Ga–Zn oxides read 0.45 to 0.75, and no oxide of Hf or Zr could be checked. Other temperatures are nearly unchecked, and the cold values can be much lower still, as Si₃N₄'s was at 100 K.", "at_300_k_w_per_m_k": 0.771, "along_x_y_and_z_at_300_k_w_per_m_k": [0.782, 0.759, 0.771], "by_temperature_w_per_m_k": {"100 K": 0.383, "150 K": 0.529, "200 K": 0.635, "250 K": 0.713, "300 K": 0.771, "400 K": 0.846, "500 K": 0.89, "600 K": 0.917}}, "dielectric_response": {"method": "Perturbation theory in r²SCAN+rVV10 by our DFT code, on a shifted 2×2×2 mesh, with the ions' part from the harmonic modes at Γ. One soft mode can dominate that part in a cell.", "known_error": "These weren't themselves checked against measurements. In 356 oxide cells both constants were a median 2% above those of a method in VASP, whose static constant erred by about 25% against measured oxides. That one was 1.6 to 1.8 times too high for five of nine films with much La or Zr, and only 0.4 to 0.6 of the four highest measured constants, those of Nb₂O₅, SrTa₂O₆, LaLuO₃ and a bismuth borate.", "electronic_dielectric_constant": 4.54, "static_dielectric_constant": 19.0, "mean_born_charges_e": {"Ga": 3.31, "O": -2.41, "Ta": 6.04, "Ti": 5.1}}, "run_times": ["r²SCAN+rVV10 relaxation, perturbation theory with a field and Allen–Feldman sums in our DFT code (97 atoms): 491 s on 16 vCPUs (AMD EPYC)."]}